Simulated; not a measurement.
{"formula": "CsHgInF6", "space_group": "Imma", "property": "effective masses", "method": {"name": "r²SCAN without spin–orbit coupling or phonons, as the bare bands' conductivity masses, averaged over each edge's carriers at 300 K", "program": "The DFT code and BoltzTraP2 26.3.1", "known_error": "In our tests against HSE06 with spin–orbit coupling, r²SCAN's mean masses were 8% off for the electrons of 12 semiconductors and 13% off for the holes of nine, which were mostly too light."}, "notes": ["A carrier's mass is the harmonic mean over directions.", "The distance to the next band is the least at one k-point, among the states within 0.1 eV of the edge.", "Spin–orbit coupling on its heavy atoms can change the masses markedly.", "The remaining notes are on the crystal's structure and ground state.", "The gap of a halide in r²SCAN is typically 25 to 35% too narrow, by our tests.", "With spin–orbit coupling a gap in r²SCAN is usually too narrow, so it needn't be nearer the real one than the gap without."], "structure": {"cell": {"a": 7.642, "b": 8.204, "c": 11.109}, "sites": [["Cs", "4e", 0, 0.25, 0.6362], ["Hg", "4c", 0.25, 0.25, 0.25], ["In", "4a", 0, 0, 0], ["F", "4e", 0, 0.25, 0.3502], ["F", "4e", 0, 0.25, 0.9688], ["F", "16j", 0.1917, 0.0188, 0.1297]], "relaxed_in": "r²SCAN", "starting_structure": "a calculated one from the Alexandria database"}, "values": {"electron_mass_mₑ": 0.63, "electron_masses_by_direction_mₑ": {"along a": 0.55, "along c": 0.68, "along b": 0.68}, "electron_density_of_states_mass_mₑ": 0.62, "effective_density_of_conduction_states_at_300_K_per_cm3": 1.2e+19, "conduction_bottom_at": "Γ", "distance_to_the_next_conduction_band_eV": 2.46, "hole_mass_mₑ": 2.6, "hole_masses_by_direction_mₑ": {"along a": 1.2, "along c": 5.4, "along b": 6.6}, "hole_density_of_states_mass_mₑ": 3.0, "effective_density_of_valence_states_at_300_K_per_cm3": 1.3e+20, "valence_top_at": "Γ", "distance_to_the_next_valence_band_eV": 0.58}, "ground_state": {"method": "r²SCAN", "program": "dft", "energy_above_hull_meV_per_atom": 27, "magnetic_order": "none"}, "run_times": {"this_property": ["r²SCAN single point with band energies (18 atoms, 3×3×3 k-mesh, bands at 30 k-points): 26 s on 4 vCPUs (Intel Xeon).", "r²SCAN single point with band energies, 4 runs (18 atoms, 3×3×3 k-mesh): from 15 s (bands at 85 k-points) to 31 s (bands at 152 k-points) on 16 vCPUs (Intel Xeon), summing to 1.7 min.", "BoltzTraP2, band interpolation and Boltzmann transport (18 atoms, 3 bands, 247 irreducible k-points): 3 s on 4 vCPUs (Intel Xeon).", "Together these used 29 vCPU-minutes."]}}